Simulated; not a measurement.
{"step": "C• + H₂ → C–H + H", "site": "a dangling bond on C, backed by three Si", "place": "0.9 Å into the 4H-SiC from interface 2, the C face, (000-1), of 4H-SiC under Al₂O₃", "stack": "Al₂O₃ on 4H-SiC(0001)", "series": ["the step X• + H₂ → X–H + H (X is the site's own atom), at the dangling bonds in a stack of Al₂O₃ on 4H-SiC(0001)"], "model": "The clean cell has 285 atoms and is 11.1 × 11.1 Å in the plane. It repeats 12 Å of 4H-SiC and 12 Å of amorphous Al₂O₃, with no vacuum. The cell is a periodic stack of 12 Å of 4H-SiC(0001), at its own r²SCAN lattice in the plane, and 12 Å of amorphous Al₂O₃, of about 3.1 g/cm³. The channel's two faces have 13 Si–O, 7 C–Al, 6 C–O, 2 C–H and 2 Si–H bonds. The film has just enough oxygen to close every shell. The learned potentials NEP89 and PET-MAD melted the film and cooled it over about 90 ps, with restraints that kept the faces' chosen bonds, the layers and a small dipole, and kept it from crystallising. It was chosen from several such quenches for a clean gap and a weak field in the channel, in r²SCAN. r²SCAN made and undid 12 defects in it, to let it settle, and relaxed its atoms and its period. A real interface has many local structures, and this is only one model. The disorder of so small a cell leaves a built-in field of about 0.9 V/nm in the film, in HSE06, which shifts its levels with depth.", "method": "Plane-wave PAW DFT in our DFT code, with waves that fade out about a cutoff of 510 eV and end at 561, the one k-point (¼, ¼, ¼) and 0.01 eV of Gaussian smearing. A model of springs sketched routes for this step, with its possible partners and the sides from which they meet. PET-MAD and another learned potential followed those, and proposed 3 routes. The meta-GGA r²SCAN took a single point at each one's top, and relaxed the ends of the lowest 2, with all atoms free in a fixed lattice. It ran a climbing-image nudged elastic band of five inner images on 1 of them. The screened hybrid HSE06 then relaxed that route's ends and band again. The values in the double range-separated hybrid HISS and the long-range corrected hybrid LC-ωPBE are single points on HSE06's structures. The values in r²SCAN+rVV10 and the GGA RPBE are single points on r²SCAN's structures. The periodic images of each stage's fitted dipole are removed by this study's own model of layered dielectrics. Every functional's start, top and end were solved with a search for lower electronic states. This is one step at one site of one model, and another mechanism can be lower. The energies have no vibrations, tunnelling or temperature.", "known_errors": "Against 10 measured activation energies of H₂'s reaction with dangling bonds and of the H's loss, with zero-point terms, HSE06 was 0.35 eV off on average (16% of their size). That missed our marks, but beat predicting no change between like cases. The others' mean misses were: HISS 0.36 eV (17%), r²SCAN 0.39 eV (18%). At the Si and Ge of a channel, its barriers counted from H₂ in the gas were on average 0.33 eV too low (21%), and its energies to free an H atom 0.48 eV too high (18%). Some of the measured barriers count from H₂ dissolved in the oxide, which could move that first error by 0.1 eV (6%) either way. Those are all in Si, SiGe, SiC or SiO₂, and no other material's, passivant's or step's energy was checked. In 162 cases drawn at random, a wider search from another seed found a top over 0.1 eV lower in r²SCAN for 11, by up to 1.05 eV (65% of its barrier). In 124 cases, VASP's r²SCAN barrier on the same structures differed by 0.01 eV on average (0.9%). A site alone was relaxed once from the clean stack's structure, with no search for lower forms. ", "notes": ["In HSE06 and r²SCAN the H that is given off ends bonded to Al244, and not as a free atom.", "In r²SCAN the start lies under 0.03 eV below the top, and so is hardly a minimum.", "In r²SCAN another route's end, with the products placed otherwise, lies 0.07 eV under this one's, so the barrier from there is that much higher.", "In RPBE the top's final energy lies 0.02 eV under an end's, which stands for it."], "conventions": "The reaction energy is the end's less the start's. Each is this route's own local minimum, with the reactants or the products side by side, and their lowest form can lie well under it. Atoms keep their numbers in the clean stack, but for added ones and the site's own H, which follow those, and z runs across the layers. Each near atom is given in one periodic image, so a bond may cross the cell's edge. An IAO charge is an atom's charge in our DFT code's intrinsic atomic orbitals.", "bonds_in_HSE06": {"broken": ["H286–H287"], "formed": ["C5–H286", "Al244–H287"]}, "barrier_eV": {"HSE06": 0.03, "HISS": 0.1, "LC-ωPBE": 0.09, "r²SCAN": 0.02, "r²SCAN+rVV10": 0.02, "RPBE": 0.0}, "reverse_barrier_eV": {"HSE06": 0.36, "HISS": 0.35, "LC-ωPBE": 0.4, "r²SCAN": 0.29, "r²SCAN+rVV10": 0.29, "RPBE": 0.33}, "reaction_energy_eV": {"HSE06": -0.33, "HISS": -0.25, "LC-ωPBE": -0.31, "r²SCAN": -0.27, "r²SCAN+rVV10": -0.27, "RPBE": -0.33}, "eV over the neutral dangling bond alone and H₂ in the gas": {"start": {"HSE06": 0.92, "HISS": 0.89, "LC-ωPBE": 0.94, "r²SCAN": 0.88, "r²SCAN+rVV10": 0.77, "RPBE": 1.29}, "top": {"HSE06": 0.95, "HISS": 0.99, "LC-ωPBE": 1.03, "r²SCAN": 0.9, "r²SCAN+rVV10": 0.79, "RPBE": 1.29}, "end": {"HSE06": 0.59, "HISS": 0.64, "LC-ωPBE": 0.63, "r²SCAN": 0.61, "r²SCAN+rVV10": 0.5, "RPBE": 0.95}}, "eV over the neutral passivated site alone and a free H atom": {"start": {"HSE06": 0.66, "HISS": 0.66, "LC-ωPBE": 0.78, "r²SCAN": 0.43, "r²SCAN+rVV10": 0.36, "RPBE": 0.74}, "top": {"HSE06": 0.69, "HISS": 0.77, "LC-ωPBE": 0.87, "r²SCAN": 0.46, "r²SCAN+rVV10": 0.38, "RPBE": 0.74}, "end": {"HSE06": 0.33, "HISS": 0.42, "LC-ωPBE": 0.47, "r²SCAN": 0.16, "r²SCAN+rVV10": 0.1, "RPBE": 0.4}}, "reaction_energy_between_the_separated_parts_eV": {"HSE06": 0.26, "HISS": 0.22, "LC-ωPBE": 0.16, "r²SCAN": 0.45, "r²SCAN+rVV10": 0.4, "RPBE": 0.55}, "agreement_of_the_functionals": {"spread_of_the_barrier": "0.10 eV, where HSE06's barrier is 0.03 eV", "all_give_the_reaction_energy_one_sign": true}, "paths": {"HSE06": {"distance_along_it_angstrom": [0.0, 0.43, 0.73, 1.05, 1.31, 1.63, 1.94], "uncorrected_energy_eV": [0.0, 0.03, -0.14, -0.27, -0.29, -0.31, -0.33], "lengths_angstrom": {"C5–H286": [1.82, 1.46, 1.15, 1.1, 1.1, 1.1, 1.09], "Al244–H287": [2.26, 2.4, 2.37, 2.27, 2.17, 2.05, 1.93], "H286–H287": [0.76, 0.85, 1.18, 1.53, 1.6, 1.66, 1.78]}}, "r²SCAN": {"distance_along_it_angstrom": [0.0, 0.37, 0.66, 0.95, 1.18, 1.51, 1.84], "uncorrected_energy_eV": [0.0, 0.02, -0.12, -0.22, -0.23, -0.25, -0.27], "lengths_angstrom": {"C5–H286": [1.76, 1.44, 1.15, 1.1, 1.1, 1.1, 1.09], "Al244–H287": [2.28, 2.41, 2.37, 2.28, 2.18, 2.04, 1.93], "H286–H287": [0.77, 0.86, 1.19, 1.5, 1.58, 1.65, 1.78]}}}, "hydrogen's_vibrations_in_r²SCAN": {"moving_atoms_with_all_others_held": ["H286", "H287"], "harmonic_modes_per_cm": {"start": [454, 529, 681, 757, 819, 3693], "top": ["499i", 556, 701, 916, 1031, 2264], "end": [518, 591, 886, 914, 1109, 2925], "H₂ in the gas": [4437]}, "zero_point_energy_to_add_eV": {"barrier": {"H": -0.091, "D": -0.064}, "top_over_H₂_in_the_gas": {"H": 0.06, "D": 0.05}, "reverse_barrier": {"H": -0.091, "D": -0.065}, "reaction_energy": {"H": 0.001, "D": 0.0}}}, "rates": {"about": "Estimates as (kT/h) exp(−barrier/kT), with any zero-point term above, and with no entropy or tunnelling. They are for atoms that already lie as at that end, so the supply of a reactant isn't in them. A barrier under 0.15 eV has none, nor has a path with no top between its ends, or an end that is held or that lies over a dip. The isotope ratio is from the harmonic partition functions of the modes above. An error of 0.1 eV is a factor of 18 at 125 °C, and of 6 at 400 °C.", "reverse at 125 °C": {"log10_per_second": {"HSE06": 9.5, "HISS": 9.6, "LC-ωPBE": 9.0, "r²SCAN": 10.4, "r²SCAN+rVV10": 10.4, "RPBE": 9.9}, "spread_in_decades": 1.4, "rate_over_that_with_D_for_every_moving_H": 2.4}, "reverse at 400 °C": {"log10_per_second": {"HSE06": 11.1, "HISS": 11.2, "LC-ωPBE": 10.8, "r²SCAN": 11.7, "r²SCAN+rVV10": 11.7, "RPBE": 11.4}, "spread_in_decades": 0.9, "rate_over_that_with_D_for_every_moving_H": 1.8}}, "electrons_in_HSE06": {"gap of 4H-SiC, eV": 3.13, "start": {"iao_charges": {"H286": 0.08, "H287": -0.02, "C5": -0.84}, "hirshfeld_spins": {"C5": 0.52}, "localised orbitals over the valence edge of 4H-SiC": [{"eV": 1.88, "spin": "down", "filling": 0.0, "largest_shares": {"C5": 0.44, "H286": 0.08, "H287": 0.08}}]}, "top": {"iao_charges": {"H286": 0.1, "H287": -0.04, "C5": -0.86}, "hirshfeld_spins": {"C5": 0.41, "H287": 0.16}, "localised orbitals over the valence edge of 4H-SiC": [{"eV": -0.29, "spin": "up", "filling": 1.0, "largest_shares": {"C5": 0.14, "H287": 0.08, "C37": 0.04, "H286": 0.04}}, {"eV": 1.79, "spin": "down", "filling": 0.0, "largest_shares": {"C5": 0.33, "H287": 0.21, "H286": 0.1}}]}, "end": {"iao_charges": {"H286": 0.18, "H287": -0.03, "C5": -0.97}, "hirshfeld_spins": {"H287": 0.33, "C12": 0.17, "Al244": 0.07, "Al245": 0.05}, "localised orbitals over the valence edge of 4H-SiC": [{"eV": 1.89, "spin": "down", "filling": 0.0, "largest_shares": {"H287": 0.4, "C12": 0.16}}]}}, "ends_in_HSE06": {"start": [{"atom": "H286", "bonds_angstrom": {"H287": 0.765}}, {"atom": "H287", "bonds_angstrom": {"H286": 0.765}}, {"atom": "C5", "bonds_angstrom": {"Si17": 1.845, "Si22": 1.854, "Si21": 1.864}, "bond_angles_degrees": [113.4, 115.9, 117.1]}], "end": [{"atom": "H286", "bonds_angstrom": {"C5": 1.094}}, {"atom": "H287", "bonds_angstrom": {"Al244": 1.932}}, {"atom": "C5", "bonds_angstrom": {"H286": 1.094, "Si17": 1.858, "Si22": 1.869, "Si21": 1.883}, "bond_angles_degrees": [104.5, 107.0, 108.4, 110.9, 112.4, 113.0]}]}, "near_atoms_in_HSE06_angstrom": {"start": {"H287": [0.0, -0.17, -0.16], "H286": [-0.01, 0.3, 0.44], "O237": [-0.78, -1.72, -1.24], "C5": [-0.3, 0.93, 2.12], "O216": [1.57, 1.54, -0.91], "Al244": [0.47, -2.38, -0.14], "O283": [-1.29, 1.73, -1.04], "Al188": [0.22, 1.22, -2.17], "Al245": [2.54, 0.08, -0.28], "O259": [1.99, -1.6, -0.67], "Si21": [1.02, -0.35, 2.45], "O171": [-2.49, -0.98, 0.4], "C12": [0.53, -2.07, 1.83], "Al263": [-2.71, 0.59, -0.5], "C9": [2.69, 0.2, 1.75], "C8": [-2.46, -1.2, 1.9], "Si17": [-2.01, 0.48, 2.63], "Si22": [0.13, 2.7, 2.48], "Al214": [-1.75, 3.21, -0.01], "O167": [-3.09, 1.96, 0.56], "C6": [-1.2, 3.85, 1.82], "C36": [0.99, -0.3, 4.38], "C32": [-2.02, 0.47, 4.48], "C37": [0.12, 2.68, 4.4]}, "top, those over 0.1 Å from the start": {"H287": [0.0, 0.0, 0.0], "H286": [-0.14, 0.46, 0.7]}, "end, those over 0.1 Å from the start": {"H287": [0.46, -0.52, 0.46], "H286": [-0.37, 1.0, 0.9], "C5": [-0.33, 0.96, 2.0]}}, "run_times": ["r²SCAN relaxation in our DFT code (285 atoms): 49 s on 16 vCPUs (AMD EPYC).", "r²SCAN single point with a search for lower states in our DFT code, 5 runs (284 to 286 atoms): 80 to 249 s each on 16 vCPUs (AMD EPYC, Intel Xeon).", "sketches of the reaction's routes from a model of springs: 6 s on 2 vCPUs (AMD EPYC).", "searches for saddles and their ends with a learned potential, and not DFT (286 atoms): 13 s on one shared H100.", "r²SCAN single point in our DFT code, 3 runs (286 atoms): 68 to 74 s each on 16 vCPUs (AMD EPYC, Intel Xeon).", "r²SCAN relaxation of a reaction's end in our DFT code, 5 runs (284 to 286 atoms): 95 to 434 s each on 16 vCPUs (AMD EPYC, Intel Xeon).", "search of the reaction's routes with the learned potential PET-MAD (286 atoms): 1,711 s on 16 vCPUs (AMD EPYC).", "r²SCAN elastic band in our DFT code (286 atoms): 4,204 s on 16 vCPUs (Intel Xeon).", "HSE06 relaxation in our DFT code (285 atoms): 221 s on 16 vCPUs (AMD EPYC).", "HSE06 single point with a search for lower states in our DFT code, 5 runs (284 to 286 atoms): 27 to 33 s each on one H200.", "HSE06 relaxation of a reaction's end in our DFT code, 3 runs (284 to 286 atoms): 18 to 26 s each on one H200.", "HSE06 elastic band in our DFT code (286 atoms): 147 s on one H200.", "HISS single point with a search for lower states in our DFT code, 5 runs (284 to 286 atoms): 42 to 75 s each on one H200.", "RPBE single point with a search for lower states in our DFT code, 5 runs (284 to 286 atoms): 59 to 136 s each on 16 vCPUs (AMD EPYC, Intel Xeon).", "r²SCAN+rVV10 single point with a search for lower states in our DFT code, 5 runs (284 to 286 atoms): 79 to 326 s each on 16 vCPUs (AMD EPYC, Intel Xeon).", "LC-ωPBE single point with a search for lower states in our DFT code, 5 runs (284 to 286 atoms): 56 to 65 s each on one H200.", "r²SCAN displacements of hydrogen in our DFT code, 3 runs (286 atoms): 357 to 519 s each on 16 vCPUs (AMD EPYC, Intel Xeon)."]}